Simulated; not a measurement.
{"material": "amorphous SiO₂/largely crystalline HfO₂ with an oxide layer of 50% Be and 50% Y", "family": "dipole layers between amorphous silica and largely crystalline hafnia", "design": {"dopant": "Be", "codopant": "Y", "share": 50}, "added_cations_1e14_per_cm2": {"Be": 3.63, "Y": 3.63}, "method": "Learned potentials made this structure. NEP89 quenched the two films, and PET-MAD relaxed them, and then, with every mass set to 25 u, melted the middle of the stack at 5000 K, held it at 3200 K for 4.5 ps, cooled it to 1400 K in 9 ps and then to 100 K, and relaxed it. r²SCAN at 500 eV (PAW, Γ point, dipole correction) then relaxed it for up to 12 steps, towards 0.12 eV/Å. Atoms tagged 0 stayed where the potentials put them, and those tagged 2 moved as one body. The undoped stacks' and crystalline oxides' values were calculated beforehand in the DFT code, with the same PAW files. A threshold shift is the vacuum step of a blank, which is the same stack with a layer of HfO₂, less this stack's.", "check_against_measurements": "This method missed its check: for six elements, differences between mean shifts were 0.32 V off, where 0.25 was allowed and predicting no change gives 0.44. That supports a large change's direction, and not its size. The other quantities are unchecked. No measured shift was compared for Be. Measured with Y alone, in other stacks: −0.14 V for 0.1 nm of its oxide, and −0.22 V for 0.7 nm (Zheng et al., IEEE Transactions on Electron Devices, 2022).", "limits": "There is no silicon channel, gate metal or fixed charge, and the layer was put at the interface by hand. The potentials have no explicit long-range electrostatics. PET-MAD's energies favour large dipoles more than r²SCAN's do, so it probably exaggerates differences between layers. The slab's free faces can set its gap. The melt's height is fixed by an assumed volume for each oxide, which the added thickness mostly repeats.", "note": "This is one small glass. Its step scatters from glass to glass by 0.6 to 1.2 V, depending on the layer, so only the mean of many is a prediction. A state's shares are as the DFT code divides it among the atoms, and another division would give other shares.", "zero_of_the_shifts": "The blank only adds HfO₂ to HfO₂, which should shift nothing, yet its vacuum step lies 0.26 ± 0.05 V from that of the stack with no layer, for an unknown cause. So the zero of these shifts is unsure by about that much, and those from the blank were mostly more negative than the measured ones. This layer's mean shift is negative from the blank and positive from the stack with no layer, so the calculation doesn't show which way it moves a threshold.", "threshold_shift_of_all_cells_V": {"mean": -0.148, "standard_error": 0.07, "cells": 128, "mean_from_the_stack_with_no_layer": 0.117}, "r2SCAN": {"vacuum_step_hafnia_less_silica_eV": -1.715, "slab_gap_eV": 4.203, "highest_filled_state_shares": {"O": 0.94, "Si": 0.03, "Hf": 0.01, "Be": 0.0, "Y": 0.02}, "lowest_empty_state_shares": {"O": 0.44, "Si": 0.01, "Hf": 0.42, "Be": 0.01, "Y": 0.12}, "threshold_shift_V": 0.57, "largest_force_left_eV_per_angstrom": 0.112, "dopants": {"Be": {"effective_coordination_number": 3.4, "oxygen_bond_angstrom": 1.585, "share_of_its_oxygens_on_Si": 0.42, "share_of_its_oxygens_on_Hf": 0.5}, "Y": {"effective_coordination_number": 5.76, "oxygen_bond_angstrom": 2.311, "share_of_its_oxygens_on_Si": 0.43, "share_of_its_oxygens_on_Hf": 0.62}}, "Si_O_Si_bridges": 41, "oxygens_on_one_Si": 14, "O_O_bonds": 0}, "structure_from_the_learned_potentials": {"cell_angstrom": [10.5, 10.5, 28.0], "elements": "O O O O O O O O O Si O O Si Si O Si Si Si O O O O O O O Si O O O O O Si O O O O O O O O O O Si Si Si O Si O O O Si O O O Si Si O O Si Si Si O Si O Si Si O O Si O Si Si O Hf O O Hf Hf Hf O O Hf Hf O O O O Hf O O O O Hf Hf Hf Hf Hf O O O O Hf Hf O O O Hf O Hf O O O Hf Hf O O Hf O O Hf O Hf O O O Hf Hf O O O O O O Hf O O O O O O O O O O Be Y O O Y O Be O O O Y O Be O O Y Be O", "tags": "011011101101010001010010001001110010000111001101111111010001000001001111211122121221111211221111112221122222122211212222221212211111221222121111111111111111111111", "positions_angstrom": [[2.528, 2.356, 7.712], [3.98, 9.597, 12.694], [7.076, 10.095, 11.199], [9.384, 2.866, 5.439], [2.776, 3.551, 12.079], [0.469, 4.498, 11.497], [10.482, 7.151, 15.596], [5.701, 1.542, 8.097], [5.094, 4.209, 12.359], [1.527, 7.888, 9.847], [9.777, 0.232, 5.708], [0.463, 6.807, 10.34], [1.121, 2.605, 8.486], [7.868, 1.017, 11.104], [4.651, 5.591, 5.169], [5.046, 5.304, 8.323], [5.757, 1.38, 6.484], [9.848, 9.807, 9.752], [10.267, 6.33, 7.524], [7.89, 1.602, 12.598], [6.161, 8.542, 7.826], [0.676, 4.146, 8.329], [6.553, 0.208, 14.573], [8.3, 8.687, 6.157], [2.06, 7.514, 8.31], [2.782, 2.344, 6.093], [4.477, 2.257, 10.408], [6.246, 7.569, 5.383], [6.214, 5.723, 7.291], [9.207, 8.742, 10.81], [0.93, 9.416, 9.808], [9.988, 5.715, 11.05], [2.756, 3.814, 5.405], [6.211, 10.37, 6.01], [7.102, 2.103, 10.187], [10.495, 1.789, 7.644], [9.468, 9.701, 8.163], [2.093, 6.323, 6.0], [4.251, 1.66, 5.871], [4.853, 8.789, 10.381], [1.332, 2.357, 10.075], [7.068, 7.614, 10.151], [6.706, 8.83, 6.33], [8.045, 3.649, 6.025], [3.982, 8.318, 11.693], [4.578, 1.661, 12.91], [3.29, 5.213, 5.988], [7.35, 8.034, 12.827], [9.31, 0.73, 10.357], [4.813, 6.598, 9.228], [4.334, 2.876, 11.889], [5.666, 4.05, 9.103], [0.628, 2.106, 12.626], [9.085, 6.174, 12.262], [1.117, 7.121, 7.038], [7.618, 1.472, 14.203], [1.428, 1.684, 5.444], [7.371, 4.934, 5.197], [9.78, 4.975, 8.29], [1.209, 3.083, 11.539], [6.162, 5.963, 5.686], [6.855, 2.518, 6.049], [9.676, 9.382, 6.592], [8.59, 4.231, 7.465], [10.389, 1.69, 6.012], [5.738, 7.936, 9.302], [3.717, 4.89, 7.518], [0.492, 8.458, 6.347], [7.678, 8.573, 11.317], [9.142, 5.182, 9.754], [5.746, 2.474, 9.41], [1.028, 5.877, 15.43], [3.666, 9.13, 22.831], [3.664, 4.292, 17.371], [1.813, 3.183, 17.155], [5.314, 5.57, 17.069], [1.917, 2.729, 22.401], [1.918, 7.978, 22.398], [10.452, 4.17, 17.587], [7.169, 6.689, 22.767], [5.358, 2.978, 17.171], [3.666, 5.314, 21.3], [5.418, 7.977, 22.399], [2.758, 0.74, 16.936], [8.981, 10.467, 17.302], [6.759, 2.76, 14.783], [7.141, 8.207, 19.008], [0.171, 0.064, 21.3], [3.765, 8.003, 18.863], [3.62, 2.87, 18.946], [0.165, 3.88, 22.824], [5.416, 9.444, 21.011], [1.96, 1.663, 18.634], [5.237, 1.626, 18.729], [5.457, 6.83, 18.622], [10.469, 9.033, 16.778], [3.693, 5.207, 13.439], [1.931, 8.586, 17.292], [0.168, 6.69, 22.767], [3.669, 1.44, 22.773], [1.918, 4.193, 21.009], [7.16, 9.548, 17.544], [3.804, 9.465, 17.408], [8.92, 9.448, 21.007], [1.92, 1.467, 20.819], [8.921, 6.719, 20.813], [8.917, 2.727, 22.394], [0.168, 9.132, 22.825], [9.154, 1.437, 18.7], [7.165, 3.878, 22.82], [5.414, 1.465, 20.813], [7.169, 1.438, 22.764], [8.771, 6.872, 18.715], [1.884, 7.05, 18.667], [5.417, 6.716, 20.816], [7.171, 0.613, 19.1], [5.416, 2.728, 22.394], [8.917, 4.197, 21.006], [8.923, 1.468, 20.811], [0.167, 5.313, 21.299], [1.92, 6.715, 20.816], [7.168, 0.062, 21.298], [0.344, 0.292, 19.085], [3.668, 3.881, 22.827], [4.448, 7.124, 12.801], [7.167, 5.314, 21.299], [3.668, 0.063, 21.304], [0.166, 5.526, 19.12], [5.499, 0.33, 17.187], [3.738, 9.485, 15.375], [7.123, 5.614, 19.18], [3.727, 0.275, 19.178], [1.92, 9.442, 21.007], [8.919, 7.98, 22.395], [10.481, 7.987, 18.632], [3.667, 6.688, 22.771], [0.168, 1.439, 22.771], [5.415, 4.195, 21.004], [1.881, 5.819, 16.921], [7.168, 9.13, 22.824], [8.716, 3.019, 17.469], [0.81, 10.298, 15.512], [7.826, 6.194, 14.794], [3.574, 5.532, 19.039], [2.402, 10.496, 15.438], [4.782, 1.791, 15.261], [2.006, 5.997, 14.168], [2.712, 1.067, 14.322], [0.569, 1.96, 14.705], [9.042, 1.441, 14.896], [3.536, 0.518, 13.139], [8.91, 5.616, 17.108], [5.594, 8.3, 16.895], [0.21, 2.76, 19.018], [5.513, 8.744, 14.333], [2.61, 7.821, 11.039], [8.852, 6.735, 15.862], [0.245, 4.43, 15.468], [3.949, 4.162, 15.102], [7.13, 4.395, 16.263], [8.104, 6.664, 13.32], [8.495, 8.08, 16.773]]}, "structure_after_r2SCAN": {"cell_angstrom": [10.5, 10.5, 28.0], "elements": "O O O O O O O O O Si O O Si Si O Si Si Si O O O O O O O Si O O O O O Si O O O O O O O O O O Si Si Si O Si O O O Si O O O Si Si O O Si Si Si O Si O Si Si O O Si O Si Si O Hf O O Hf Hf Hf O O Hf Hf O O O O Hf O O O O Hf Hf Hf Hf Hf O O O O Hf Hf O O O Hf O Hf O O O Hf Hf O O Hf O O Hf O Hf O O O Hf Hf O O O O O O Hf O O O O O O O O O O Be Y O O Y O Be O O O Y O Be O O Y Be O", "tags": "011011101101010001010010001001110010000111001101111111010001000001001111211122121221111211221111112221122222122211212222221212211111221222121111111111111111111111", "positions_angstrom": [[2.528, 2.356, 7.712], [4.045, 9.72, 12.515], [7.11, 10.151, 11.057], [9.384, 2.866, 5.439], [2.881, 3.546, 12.014], [0.728, 4.684, 11.342], [10.634, 7.346, 15.212], [5.701, 1.542, 8.097], [5.19, 4.296, 12.101], [1.559, 7.968, 9.813], [9.777, 0.232, 5.708], [0.429, 6.951, 10.263], [1.121, 2.605, 8.486], [7.938, 1.06, 11.043], [4.651, 5.591, 5.169], [5.046, 5.304, 8.323], [5.757, 1.38, 6.484], [9.918, 9.882, 9.715], [10.267, 6.33, 7.524], [8.058, 1.505, 12.572], [6.161, 8.542, 7.826], [0.676, 4.146, 8.329], [7.053, 0.156, 14.732], [8.3, 8.687, 6.157], [2.06, 7.514, 8.31], [2.782, 2.344, 6.093], [4.48, 2.233, 10.325], [6.246, 7.569, 5.383], [6.214, 5.723, 7.291], [9.276, 8.834, 10.781], [1.005, 9.513, 9.762], [10.084, 5.782, 10.988], [2.756, 3.814, 5.405], [6.211, 10.37, 6.01], [7.127, 2.174, 10.207], [10.495, 1.789, 7.644], [9.468, 9.701, 8.163], [2.093, 6.323, 6.0], [4.251, 1.66, 5.871], [4.89, 8.849, 10.267], [1.377, 2.366, 10.058], [7.125, 7.632, 10.101], [6.706, 8.83, 6.33], [8.045, 3.649, 6.025], [4.032, 8.419, 11.582], [4.853, 1.722, 12.788], [3.29, 5.213, 5.988], [7.443, 8.122, 12.716], [9.369, 0.814, 10.274], [4.843, 6.588, 9.251], [4.44, 2.914, 11.779], [5.685, 4.055, 9.085], [0.551, 2.353, 12.545], [9.206, 6.203, 12.222], [1.117, 7.121, 7.038], [7.88, 1.546, 14.183], [1.428, 1.684, 5.444], [7.371, 4.934, 5.197], [9.78, 4.975, 8.29], [1.296, 3.195, 11.46], [6.162, 5.963, 5.686], [6.855, 2.518, 6.049], [9.676, 9.382, 6.592], [8.59, 4.231, 7.465], [10.389, 1.69, 6.012], [5.773, 7.925, 9.274], [3.717, 4.89, 7.518], [0.492, 8.458, 6.347], [7.739, 8.65, 11.205], [9.186, 5.175, 9.767], [5.779, 2.484, 9.384], [1.171, 6.074, 15.079], [3.889, 9.423, 22.468], [3.844, 4.562, 17.055], [1.978, 3.444, 16.816], [5.491, 5.841, 16.726], [2.14, 3.022, 22.037], [2.141, 8.271, 22.035], [10.627, 4.454, 17.301], [7.392, 6.982, 22.404], [5.545, 3.267, 16.884], [3.889, 5.607, 20.937], [5.64, 8.27, 22.036], [2.888, 1.014, 16.594], [9.237, 10.666, 16.999], [6.901, 2.792, 14.624], [7.314, 8.525, 18.529], [0.394, 0.357, 20.936], [3.964, 8.287, 18.529], [3.801, 3.15, 18.618], [0.388, 4.172, 22.461], [5.639, 9.737, 20.648], [2.145, 1.949, 18.304], [5.441, 1.918, 18.407], [5.657, 7.132, 18.241], [10.662, 9.22, 16.356], [3.833, 5.338, 13.174], [2.146, 8.798, 16.885], [0.391, 6.983, 22.404], [3.892, 1.732, 22.41], [2.141, 4.486, 20.646], [7.362, 9.898, 17.008], [3.961, 9.749, 17.096], [9.142, 9.741, 20.644], [2.142, 1.76, 20.456], [9.144, 7.012, 20.449], [9.14, 3.02, 22.03], [0.391, 9.424, 22.461], [9.353, 1.684, 18.35], [7.387, 4.171, 22.457], [5.637, 1.758, 20.45], [7.391, 1.731, 22.4], [8.921, 7.222, 18.359], [2.086, 7.299, 18.299], [5.64, 7.009, 20.452], [7.379, 0.902, 18.703], [5.638, 3.021, 22.031], [9.14, 4.489, 20.642], [9.146, 1.761, 20.448], [0.39, 5.606, 20.935], [2.143, 7.008, 20.452], [7.39, 0.355, 20.935], [0.57, 0.57, 18.766], [3.89, 4.174, 22.463], [4.593, 7.256, 12.67], [7.389, 5.606, 20.935], [3.89, 0.356, 20.941], [0.451, 5.802, 18.786], [5.627, 0.62, 16.888], [3.989, 9.902, 15.052], [7.322, 5.911, 18.824], [3.914, 0.562, 18.831], [2.143, 9.735, 20.644], [9.142, 8.273, 22.032], [10.682, 8.242, 18.235], [3.89, 6.981, 22.407], [0.391, 1.732, 22.407], [5.638, 4.488, 20.641], [2.064, 6.067, 16.541], [7.391, 9.422, 22.46], [8.866, 3.308, 17.222], [1.001, 10.489, 15.141], [7.906, 6.32, 14.614], [3.76, 5.823, 18.687], [2.558, 10.76, 15.103], [4.878, 1.966, 15.066], [2.116, 6.127, 13.793], [2.826, 1.352, 14.007], [0.803, 2.261, 14.588], [9.288, 1.779, 14.86], [3.715, 0.638, 12.97], [9.111, 5.897, 16.834], [5.728, 8.56, 16.5], [0.398, 3.024, 18.686], [5.712, 8.848, 14.18], [2.653, 7.859, 10.994], [9.006, 6.94, 15.567], [0.365, 4.653, 15.182], [4.096, 4.349, 14.844], [7.314, 4.578, 15.996], [8.188, 6.762, 13.167], [8.667, 8.337, 16.341]]}, "run_times": ["melt and quench of 2 cells with the learned potential PET-MAD, 64 runs (162 atoms): 2,547 to 5,842 s each on 4 vCPUs (AMD EPYC, Intel Xeon).", "r²SCAN relaxation, 128 runs (162 atoms): 96 to 943 s each on 16 vCPUs (AMD EPYC, Intel Xeon).", "HSE06 single point, 4 runs (162 atoms): 410 to 901 s each on 16 vCPUs (AMD EPYC, Intel Xeon)."]}